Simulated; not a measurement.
{"material": "Al0.75Sc0.25N with Ca on 4.17% of the cation sites and Hf on 4.17% of the cation sites, stress-free", "series": ["Wurtzites with 2 Ca on cation sites and 2 Hf on cation sites, in a cell of 48 formula units, stress-free: the host changes", "Al0.75Sc0.25N with 2 X on cation sites and 2 Hf on cation sites, in a cell of 48 formula units, stress-free: the element X changes", "Al0.75Sc0.25N with 2 Ca on cation sites and 2 X on cation sites, in a cell of 48 formula units, stress-free: the element X changes", "Al0.75Sc0.25N with n Ca on cation sites and n Hf on cation sites, in a cell of 48 formula units, stress-free: the number n changes"], "method": "Plane-wave PAW DFT in our DFT code, with static nuclei, in a neutral periodic cell of 48 formula units, Al32Sc12Hf2Ca2N48. Structures were searched with the learned potential PET-MAD, which also proposed the steps, and relaxed on r²SCAN+rVV10's forces at the k-point (¼, ¼, ¼). Values in r²SCAN, PBEsol and LDA are each relaxed again in that functional, on its own lattice, and HSE06's are single points on the r²SCAN+rVV10 structures. Energies, gaps and charges are taken on four k-points that include Γ, after a search for lower electronic states, which also tries spin in the main method, and in the others if the gap is narrow. A gap is between the last filled and the first empty level there, a defect's included. The smooth cutoff is centred at 570 eV, or 510 eV in HSE06. The cell's size and c/a are free, and it keeps its hexagonal shape. The cations are in one fixed quasi-random arrangement. Coordinations are Hoppe's effective ones, with their weighted bond lengths. The dopants' and vacancies' sites aren't searched again in the reversed state, so it can differ in energy. Uniform reversal is a climbing elastic band on which the columns of atoms along c are held in step. The atoms are otherwise free. A barrier is its top over the starting state. That top wasn't tested for a second unstable direction, so a lower way may lie beside it. The polarisation is half the charge that a reversal moves along c, by Berry phases. Those phases, and the images' and the reversed state's energies, are at (¼, ¼, ¼). The steepest slope is the field along c at which the band's own path would run downhill throughout. Nothing is relaxed in a field, so it only estimates the intrinsic coercive field. Real films switch by nuclei and moving walls, at lower fields. The free path holds no atoms, and its barrier depends on the cell's size. It was searched with PET-MAD, on which its way between the saddles rests. The other methods have only the saddle that is highest in the main one.", "known_errors": ["The checks against measurements give mean differences, for r²SCAN+rVV10 unless another method is named. Our marks were set beforehand. A value's is in brackets, and changes between compositions or stresses have to be within 50% of their size, with 80% going the right way.", "The polarisation, against the remanent one of AlScN, AlBN, AlYN, AlGdN, GaScN and ZnMgO films: 7% off on 15 values (mark 10%); the changes are 37% off; 6 of 6 go the right way. This met our marks.", "The steepest slope of a uniform reversal's energy against its polarisation, in stress-free cells, against alloy films' coercive fields: 4.0 times as large on 9 values (mark 50%). This missed our marks. In clamped AlScN it's 6 times. Films switch by nuclei and moving walls.", "That slope's relative changes, against those of coercive fields: the changes are 39% off; 12 of 14 go the right way. This met our marks.", "Barriers have no measured values. Other dopants weren't checked, nor the effects of vacancies.", "VASP's r²SCAN+rVV10 differs by 1% on 6 barriers (of 228 meV per formula unit on average).", "In undoped crystals, on 24 barriers (of 409 meV per formula unit on average), the differences from the RPA are 3% for r²SCAN+rVV10, 4% for r²SCAN, 8% for PBEsol, 4% for LDA and 2% for HSE06.", "The free path is searched twice, the second time harder, and the lower sound one is kept. ", "Our DFT code warns that the Berry phases' mesh is coarse, but 2×2×4 k-points changed 7 polarisations by 0.2% at most.", "Another quasi-random arrangement of the dopants changed 12 uniform barriers by 4% on average, and 19 meV per formula unit at most."], "starting_state": {"r²SCAN+rVV10": {"a_A": 3.271, "c_A": 5.023, "c_over_a": 1.535, "mean_u": 0.3944, "least_and_most_buckling_of_a_column_A": [0.32, 0.64], "volume_per_cation_site_A3": 23.27, "by_element": {"Al": {"coordination": 4.0, "bond_A": 1.907, "bader_charge_e": 2.49}, "Hf": {"coordination": 4.1, "bond_A": 2.045, "bader_charge_e": 2.32}, "Sc": {"coordination": 4.0, "bond_A": 2.082, "bader_charge_e": 1.88}, "Ca": {"coordination": 4.1, "bond_A": 2.261, "bader_charge_e": 1.43}, "N": {"coordination": 3.7, "bond_A": 1.946, "bader_charge_e": -2.29}}}, "gap_eV": {"r²SCAN+rVV10": 3.37, "HSE06": 4.25}}, "uniform_reversal": {"by the layered hexagonal structure": {"motion": "Each buckled layer flattens, and buckles the other way.", "barrier_meV_per_formula_unit": {"r²SCAN+rVV10": 100.9, "r²SCAN": 110.2, "PBEsol": 70.6, "LDA": 64.5, "HSE06": 99.2}, "polarisation_uC_per_cm2": {"r²SCAN+rVV10": 109.7, "r²SCAN": 110.4, "PBEsol": 108.0, "LDA": 108.4}, "steepest_slope_as_a_field_there_and_back_MV_per_cm": {"r²SCAN+rVV10": [14.6, 12.4], "r²SCAN": [15.8, 13.6], "PBEsol": [10.8, 9.1], "LDA": [10.3, 8.4]}, "reversed_state's_energy_meV_per_formula_unit": {"r²SCAN+rVV10": 19.3, "r²SCAN": 19.0, "PBEsol": 17.2, "LDA": 17.9}, "r²SCAN+rVV10": {"anions'_mean_travel_against_the_cations_A": 1.053, "effective_charge_of_an_anion_over_that_travel_e": -3.03, "images": {"charge_switched_uC_per_cm2": [0.0, 7.0, 17.2, 31.9, 52.9, 81.2, 110.8, 143.2, 168.9, 187.9, 201.5, 211.7, 219.5], "energy_meV_per_formula_unit": [0.0, 6.9, 26.9, 56.8, 85.5, 96.8, 95.5, 100.4, 90.1, 66.4, 42.8, 25.7, 19.3], "largest_force_left_eV_per_A": 0.06}}, "top": {"r²SCAN+rVV10": {"a_A": 3.419, "c_A": 4.398, "c_over_a": 1.286, "mean_u": 0.529, "least_and_most_buckling_of_a_column_A": [-0.15, -0.08], "volume_per_cation_site_A3": 22.27, "by_element": {"Al": {"coordination": 4.2, "bond_A": 1.952, "bader_charge_e": 2.51}, "Hf": {"coordination": 4.7, "bond_A": 2.08, "bader_charge_e": 2.35}, "Sc": {"coordination": 4.7, "bond_A": 2.111, "bader_charge_e": 1.88}, "Ca": {"coordination": 4.9, "bond_A": 2.255, "bader_charge_e": 1.4}, "N": {"coordination": 4.2, "bond_A": 1.994, "bader_charge_e": -2.3}}}, "gap_eV": {"r²SCAN+rVV10": 2.18, "HSE06": 2.99}}}}, "lowest_free_path_found": {"search": "PET-MAD relaxed 10 paths, towards 1 reversed state. The one that was kept, by its r²SCAN+rVV10 top, began as the route by the layered hexagonal structure, taken by single columns. It has 21 high summits in PET-MAD, of which r²SCAN+rVV10 refined 1.", "barrier_meV_per_formula_unit": {"r²SCAN+rVV10": 66.6, "r²SCAN": 64.7, "PBEsol": 59.1, "LDA": 59.0, "HSE06": 62.8}, "r²SCAN+rVV10": {"barrier_eV_per_cell": 3.2, "barrier_over_the_lowest_uniform_one": 0.66, "columns_at_the_top": {"under a fifth of the way": 8, "on their way": 2, "over four fifths of the way": 14}}, "top": {"r²SCAN+rVV10": {"a_A": 3.303, "c_A": 4.964, "c_over_a": 1.503, "mean_u": 0.524, "least_and_most_buckling_of_a_column_A": [-0.61, 0.6], "volume_per_cation_site_A3": 23.45, "by_element": {"Al": {"coordination": 3.9, "bond_A": 1.903, "bader_charge_e": 2.49}, "Hf": {"coordination": 4.2, "bond_A": 2.054, "bader_charge_e": 2.34}, "Sc": {"coordination": 4.0, "bond_A": 2.083, "bader_charge_e": 1.89}, "Ca": {"coordination": 4.2, "bond_A": 2.285, "bader_charge_e": 1.43}, "N": {"coordination": 3.7, "bond_A": 1.944, "bader_charge_e": -2.29}}}, "gap_eV": {"r²SCAN+rVV10": 3.04, "HSE06": 3.93}}}, "changes": {"from": "AlN with Sc on 25% of the cation sites, stress-free", "the barrier to uniform reversal by the layered hexagonal structure, in meV per formula unit": {"r²SCAN+rVV10": -16.5, "r²SCAN": -16.6, "PBEsol": -14.8, "LDA": -15.3, "HSE06": -16.1, "methods_agree_on_the_sign": "yes"}, "the barrier on the lowest free path found, in meV per formula unit": {"r²SCAN+rVV10": -8.6, "r²SCAN": -8.5, "PBEsol": -12.3, "LDA": -14.4, "HSE06": -9.5, "methods_agree_on_the_sign": "yes"}, "the polarisation that reverses by the layered hexagonal structure, in μC/cm²": {"r²SCAN+rVV10": -7.2, "r²SCAN": -6.9, "PBEsol": -7.6, "LDA": -8.2, "methods_agree_on_the_sign": "yes"}}, "r²SCAN+rVV10_structure_at_the_top_by_the_layered_hexagonal_structure": {"cell_A": [[10.258, 0.0, 0.0], [0.0, 11.845, 0.0], [0.0, 0.0, 8.797]], "fractional_positions": {"Al": "0.9983 0.0014 0.9643; 0.1577 0.2449 0.9788; 0.9993 0.1595 0.2200; 0.1686 0.4079 0.2089; 0.9975 0.9998 0.4663; 0.1611 0.2476 0.4539; 0.9980 0.1574 0.7109; 0.9984 0.4972 0.9829; 0.1615 0.9231 0.2195; 0.0005 0.4969 0.4483; 0.1623 0.7535 0.4620; 0.9938 0.6716 0.7113; 0.1582 0.9168 0.7106; 0.3315 0.1692 0.2146; 0.4981 0.4122 0.2134; 0.5049 0.2483 0.4606; 0.3331 0.4993 0.9691; 0.5042 0.7568 0.9570; 0.5009 0.9228 0.2192; 0.5040 0.7577 0.4732; 0.5053 0.9205 0.7116; 0.8425 0.2385 0.9635; 0.6711 0.1617 0.2241; 0.6703 0.9995 0.4620; 0.8362 0.2386 0.4672; 0.6705 0.1580 0.7079; 0.8339 0.7578 0.9565; 0.8367 0.9241 0.2232; 0.6660 0.5029 0.4615; 0.8322 0.7582 0.4744; 0.6715 0.6786 0.7080; 0.8354 0.9213 0.7080", "Hf": "0.1583 0.4135 0.7266; 0.8349 0.4129 0.7160", "Sc": "0.1566 0.7519 0.9695; 0.3268 0.9979 0.9697; 0.5058 0.2462 0.9771; 0.3315 0.9990 0.4660; 0.3310 0.1675 0.7184; 0.5072 0.4146 0.7205; 0.3385 0.6718 0.2187; 0.3331 0.4955 0.4626; 0.3336 0.6754 0.7162; 0.6738 0.9948 0.9722; 0.8321 0.4009 0.2180; 0.6652 0.6808 0.2236", "Ca": "0.9927 0.6694 0.2224; 0.6709 0.5123 0.9756", "N": "0.0002 0.0017 0.2361; 0.1630 0.2458 0.2250; 0.0043 0.1629 0.4794; 0.1531 0.4071 0.4811; 0.9987 0.9998 0.7277; 0.1483 0.2425 0.7407; 0.9997 0.1608 0.9849; 0.1650 0.4155 0.9805; 0.0100 0.4811 0.2273; 0.1761 0.7676 0.2345; 0.0001 0.6610 0.4906; 0.1526 0.9143 0.4810; 0.9963 0.5101 0.7361; 0.1530 0.7576 0.7261; 0.9802 0.6588 0.9641; 0.1513 0.9228 0.9834; 0.3315 0.0057 0.2295; 0.5029 0.2453 0.2348; 0.3303 0.1809 0.4752; 0.5105 0.4094 0.4786; 0.3307 0.9896 0.7260; 0.5155 0.2399 0.7291; 0.3212 0.1735 0.9861; 0.4844 0.4156 0.9848; 0.3298 0.4856 0.2274; 0.4980 0.7686 0.2424; 0.3338 0.6759 0.4796; 0.5118 0.9191 0.4814; 0.3299 0.4979 0.7342; 0.5116 0.7613 0.7216; 0.3455 0.6639 0.9761; 0.4972 0.9117 0.9838; 0.6671 0.0012 0.2347; 0.8365 0.2297 0.2431; 0.6672 0.1632 0.4766; 0.8376 0.4105 0.4779; 0.6696 0.9988 0.7258; 0.8346 0.2327 0.7210; 0.6849 0.1677 0.9890; 0.8545 0.3963 0.9749; 0.6570 0.4960 0.2439; 0.8231 0.7736 0.2500; 0.6659 0.6695 0.4855; 0.8343 0.9257 0.4834; 0.6756 0.5145 0.7160; 0.8344 0.7594 0.7138; 0.6692 0.6985 0.9744; 0.8498 0.9137 0.9818"}}, "run_times": ["one route's r²SCAN+rVV10 relaxations and elastic bands in our DFT code, with starts and steps from PET-MAD (96 atoms): 774 s on 4 vCPUs (AMD EPYC).", "a search for paths with PET-MAD, and its r²SCAN+rVV10 saddles in our DFT code (96 atoms): 2,704 s on 8 vCPUs (AMD EPYC).", "a search for paths with PET-MAD, and its r²SCAN+rVV10 saddles in our DFT code (96 atoms): 4,984 s on 16 vCPUs (Intel Xeon 6975P-C).", "r²SCAN+rVV10 single points in our DFT code, with a search for lower electronic states and Bader charges (96 atoms): 839 s on 8 vCPUs (AMD EPYC 9755).", "the phases, bands and saddle relaxed again in r²SCAN, in our DFT code, with steps from PET-MAD (96 atoms): 672 s on 8 vCPUs (AMD EPYC 9755).", "r²SCAN single points in our DFT code, with a search for lower electronic states (96 atoms): 346 s on 8 vCPUs (AMD EPYC 9755).", "the phases, bands and saddle relaxed again in PBEsol, in our DFT code, with steps from PET-MAD (96 atoms): 444 s on 8 vCPUs (AMD EPYC 9755).", "PBEsol single points in our DFT code, with a search for lower electronic states (96 atoms): 91 s on 8 vCPUs (AMD EPYC 9755).", "the phases, bands and saddle relaxed again in LDA, in our DFT code, with steps from PET-MAD (96 atoms): 486 s on 8 vCPUs (AMD EPYC 9755).", "LDA single points in our DFT code, with a search for lower electronic states (96 atoms): 95 s on 8 vCPUs (AMD EPYC 9755).", "HSE06 single points in our DFT code, with a search for lower electronic states (96 atoms): 42 s on one H100.", "r²SCAN+rVV10 single points in our DFT code, with a search for lower electronic states and Berry phases (96 atoms): 341 s on 8 vCPUs (AMD EPYC).", "r²SCAN single points in our DFT code, with a search for lower electronic states and Berry phases (96 atoms): 551 s on 8 vCPUs (AMD EPYC 9755).", "PBEsol single points in our DFT code, with a search for lower electronic states and Berry phases (96 atoms): 184 s on 8 vCPUs (AMD EPYC 9755).", "LDA single points in our DFT code, with a search for lower electronic states and Berry phases (96 atoms): 213 s on 8 vCPUs (AMD EPYC 9755)."]}